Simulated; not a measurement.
{"formula": "ScCo4Sn6", "space_group": "I-42m", "property": "magnetic ordering temperature, exchange couplings and magnons", "method": {"name": "r²SCAN linear response, with a classical Monte Carlo", "program": "The DFT code and UppASD 6.0.2"}, "notes": ["The spins are turned slightly, with all the electrons free to relax, and the energy is mapped on E = −Σ J e·e over pairs of unit vectors, so a positive J favours parallel spins.", "The Curie–Weiss temperature is much rougher than an ordering temperature, and can have the wrong sign where couplings compete.", "A coupling's neighbours are the number of such pairs that an atom of its first site has, on average.", "The values leave out spin–orbit coupling.", "The remaining notes are on the crystal's structure and ground state.", "r²SCAN puts the magnetic metals Cr, Fe and Co too low in energy beside many of their compounds, so one that has been made can seem unstable, most of all where that element is among its competing phases. r²SCAN puts grey tin, the reference for Sn, about 0.1 eV per atom too far below white tin, the metal (against the real difference in Mehl et al., arXiv:2010.07168). So a metal's formation energy can be about 0.1 eV too high for each Sn atom, as our fit to measured intermetallics also finds, with a wide scatter. That changes its energy above the hull only where elemental Sn is a competing phase."], "caution": "Some of these results are doubtful; see the notes after them.", "structure": {"cell": {"a": 6.589, "c": 9.313}, "sites": [["Sc", "2a", 0, 0, 0], ["Co", "8i", 0.177, 0.177, 0.4284], ["Sn", "4c", 0, 0.5, 0], ["Sn", "8i", 0.1675, 0.1675, 0.7115]], "relaxed_in": "r²SCAN", "starting_structure": "a calculated one from the Open Quantum Materials Database"}, "values": {"curie_temperature_K": 54, "mean_field_temperature_K": 67, "curie_weiss_temperature_K": 67, "model_keeps_the_order": true, "magnon_bandwidth_meV": 128, "mean_spins_with_what_they_induce_μB": {"Co": 0.36}, "chief_couplings": [{"pair": "Co–Co", "distance_Å": 2.69, "neighbours": 2, "J_meV": 2.1}, {"pair": "Co–Co", "distance_Å": 3.3, "neighbours": 1, "J_meV": 3.72}, {"pair": "Co–Co", "distance_Å": 4.78, "neighbours": 4, "J_meV": 0.95}, {"pair": "Co–Co", "distance_Å": 4.85, "neighbours": 4, "J_meV": 0.43}, {"pair": "Co–Co", "distance_Å": 6.02, "neighbours": 1, "J_meV": -0.32}, {"pair": "Co–Co", "distance_Å": 6.59, "neighbours": 12, "J_meV": {"from": -0.22, "to": 0.25}}, {"pair": "Co–Co", "distance_Å": 7.32, "neighbours": 4, "J_meV": 0.18}]}, "ground_state": {"method": "r²SCAN", "program": "dft", "energy_above_hull_meV_per_atom": 56, "magnetic_order": "ferromagnetic"}, "notes_on_the_results": {"notes": ["In this calculation it is a metal. The moment on Sc (0.13 μB) counts as induced, and not as a spin. Induced moments are by Hirshfeld's partitioning.", "All of one atom's couplings add up to: Co +17.4 meV. The model fades them out between 12 and 24 Å, and each sum is of the faded ones, though the chief couplings are given whole.", "In the model this order is stable against every small turn, so no spiral, canting or other order lies lower.", "Moments this small change their size as they turn, which the model leaves out, so the temperatures may be wrong by a factor of two or more.", "The magnons are from linear spin-wave theory without anisotropy, and the stiffness D of ħω = Dq² is 346 meV Å², the geometric mean of three principal values that run from 280 to 520. That is an exchange stiffness A of 0.99 pJ/m. But the long waves depend too much on distant couplings for that to be given as a value. The higher magnons would be broadened by the electrons' spin flips. The model holds these small moments at a fixed size, so its magnons may be far off.", "The response is on a k-mesh of 432 points, with a smearing of 0.1 eV.", "A metal's distant couplings converge slowly. In our test on 142 metals of up to 16 atoms, by the force theorem, a k-mesh 1.5 times as fine, with the couplings faded out by 36 Å, changed the mean-field temperature by a median 1%. It changed those stiffnesses and magnon speeds that we would give as values by a median 3%, and one in ten by over 14%, and it reversed the order's stability against small turns in 9 of the metals.", "The remaining notes are on the crystal's structure and ground state.", "DFT often gives a metal weak moments that the real one lacks, so this one's may not be real."]}, "run_times": {"this_property": ["r²SCAN single point (11 atoms, 75 k-points, spin-polarised, light settings): 16 s on 4 vCPUs (AMD EPYC).", "r²SCAN single point with exchange couplings (11 atoms, 432 k-points, spin-polarised): 13 min on 8 vCPUs (Intel Xeon).", "UppASD, classical Heisenberg Monte Carlo temperature scan with the model's ground state and spin waves (4 spins and 2,334 couplings per cell, supercells of some thousands of spins): 6.8 min on 2 vCPUs (AMD EPYC).", "Together these used 2.0 vCPU-hours."]}}